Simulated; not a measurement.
{"formula": "C12H13BN8", "space_group": "P2_1", "property": "effective masses", "method": {"name": "r²SCAN+rVV10 without spin–orbit coupling or phonons, as the bare bands' conductivity masses, averaged over each edge's carriers at 300 K", "program": "The DFT code and BoltzTraP2 26.3.1"}, "notes": ["A carrier's mass is the harmonic mean over directions.", "The distance to the next band is the least at one k-point, among the states within 0.1 eV of the edge.", "A density-of-states mass gives the effective density of states at 300 K, and can lie under the conductivity mass where a band isn't parabolic.", "Values are capped at 50 mₑ. A heavier mass is only rough, and the interpolation's noise can make it far too light.", "Coordinates of k are in the reciprocal axes of the conventional cell.", "The remaining notes are on the crystal's structure and ground state.", "In a crystal of molecules, the gap in r²SCAN+rVV10 was typically 35 to 45% narrower than by G₀W₀ in our tests."], "values": {"electron_mass_mₑ": 12, "electron_masses_by_direction_mₑ": {"along b": 6.2, "along a": 12, "normal to the ab plane": "over 50"}, "electron_density_of_states_mass_mₑ": 10, "effective_density_of_conduction_states_at_300_K_per_cm3": 8e+20, "conduction_bottom_at": "near k = (0.5, 0.17, 0)", "distance_to_the_next_conduction_band_eV": 0.0, "hole_mass_mₑ": 9.8, "hole_masses_by_direction_mₑ": {"at 11° from c": 7.2, "along b": 8.9, "at 11° from the normal to the bc plane": 18}, "hole_density_of_states_mass_mₑ": 10, "effective_density_of_valence_states_at_300_K_per_cm3": 8.5e+20, "valence_top_at": "near k = (0.17, 0, 0.44)", "distance_to_the_next_valence_band_eV": 0.0}, "structure": {"cell": {"a": 6.997, "b": 9.891, "c": 9.122, "beta": 93.89}, "sites": [["C", "2a", -0.001, 0, 0.2165], ["C", "2a", 0.0265, 0.0257, 0.6062], ["C", "2a", 0.0769, 0.2923, 0.8154], ["C", "2a", 0.0691, 0.4382, 0.191], ["C", "2a", 0.1251, 0.9092, 0.6402], ["C", "2a", 0.1579, 0.9256, 0.2604], ["C", "2a", 0.3445, 0.6857, 0.0028], ["C", "2a", 0.3688, 0.6279, 0.542], ["C", "2a", 0.387, 0.2606, 0.4475], ["C", "2a", 0.4111, 0.0459, 0.9837], ["C", "2a", 0.4697, 0.2681, 0.5874], ["C", "2a", 0.4883, 0.0471, 0.851], ["H", "2a", -0.0176, 0.1089, 0.2174], ["H", "2a", 0.0387, 0.0974, 0.5185], ["H", "2a", 0.1543, 0.2001, 0.8415], ["H", "2a", 0.1466, 0.4266, 0.0933], ["H", "2a", 0.2359, 0.8627, 0.5807], ["H", "2a", 0.2354, 0.7538, 0.9563], ["H", "2a", 0.2618, 0.5564, 0.5718], ["H", "2a", 0.2966, 0.957, 0.3067], ["H", "2a", 0.2599, 0.3106, 0.401], ["H", "2a", 0.2895, -0.0071, 0.0215], ["H", "2a", 0.4272, 0.3231, 0.6821], ["H", "2a", 0.4464, -0.0054, 0.7507], ["H", "2a", 0.5003, 0.6511, 0.8136], ["B", "2a", 0.2324, 0.6647, 0.2695], ["N", "2a", 0.0656, 0.8553, 0.7683], ["N", "2a", 0.1002, 0.5435, 0.2862], ["N", "2a", 0.1092, 0.7915, 0.2399], ["N", "2a", 0.1487, 0.4152, 0.8306], ["N", "2a", 0.3594, 0.6361, 0.1395], ["N", "2a", 0.373, 0.6834, 0.4064], ["N", "2a", 0.483, 0.6338, 0.9274], ["N", "2a", 0.4898, 0.1724, 0.367]], "relaxed_in": "r²SCAN+rVV10", "starting_structure": "a measured one from the Crystallography Open Database"}, "ground_state": {"method": "r²SCAN+rVV10", "program": "dft", "energy_above_hull_meV_per_atom": 185, "magnetic_order": "none"}, "notes_on_the_results": {"notes": ["Electrons, whose edge lies at a point near k = (0.5, 0.17, 0): 6.18 mₑ along b, 12.2 along a and 59 normal to the ab plane, with a harmonic mean of 11.5. Their density-of-states mass, with all bands and valleys, is 10.0 mₑ. At the edge's own wavevector, the next band lies 0.19 eV higher. Among the states within 0.1 eV of the edge, that vertical distance falls to zero."], "on_the_method": {"known_error": "We have no test on crystals of molecules or on bands as narrow as its electrons' and holes', whose masses depend strongly on the functional, and whose real carriers often hop as small polarons."}}, "run_times": {"this_property": ["r²SCAN+rVV10 single point with band energies, 7 runs (68 atoms, 16 k-points): from 10 s (bands at 2 k-points) to 3.2 min (bands at 320 k-points) on 16 vCPUs, summing to 10 min.", "BoltzTraP2, band interpolation and Boltzmann transport (68 atoms, 8 bands, 525 irreducible k-points): 12 s on 4 vCPUs (AMD EPYC).", "Together these used 2.7 vCPU-hours."]}}